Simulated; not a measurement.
{"formula": "Hf3Ti3NiSb2", "space_group": "P-62m", "property": "Mössbauer parameters", "of": {"nucleus": "121Sb"}, "method": {"name": "r²SCAN", "program": "dft", "known_error": "In our tests its isomer shifts missed 16 measured ones by 0.5 mm/s on average, and its quadrupole couplings missed 83 measured ones of various elements, three of them Sb's, by 10% in the median."}, "notes": ["The parameters are for atoms at rest. Velocities are for the γ ray of 37.13 keV. The coupling is eQVzz, for the ground level's tabulated quadrupole moment Q of −543 mb (Stone, IAEA, INDC(NDS)-0833, 2021).", "The hyperfine field rests on the calculated magnetic order, leaves out its orbital and dipolar parts, and isn't given as a value. At Sb in Pd₂MnSb it was 15% too large (Phys. Rev. C 13, OSTI 7362589).", "The isomer shift is against InSb, from the density at the nucleus by a straight line that is fitted to the measured shifts of 16 sites. In our tests that line put InSb itself at +0.47 mm/s, and not at zero. How well it ranks similar crystals hasn't been tested.", "Spin–orbit coupling is left out, which can move the gradients at and beside Hf and Sb. In our tests it moved some heavy elements' by next to nothing, and Bi's in Bi₂Se₃ by over half.", "The gradients are those of the magnetic state, whose order, uneven filling of the orbitals or slight distortion can give a site a gradient or an asymmetry that the structure's symmetry forbids.", "The remaining notes are on the crystal's structure and ground state.", "A non-collinear magnetic order, of which none was calculated, may be lower."], "caution": "The crystal's structure or ground state is in some doubt; see the notes after the results.", "values": {"sites": {"Sb": {"isomer_shift_mm_per_s": 2.04, "quadrupole_coupling_mm_per_s": -2.63, "Vzz_1e21_V_per_m2": 5.99, "asymmetry": 0.18, "Vzz_axis": "along c", "contact_hyperfine_field_T": null}}}, "structure": {"cell": {"a": 7.549, "c": 3.504}, "sites": [["Hf", "3f", 0.2438, 0, 0], ["Ti", "3g", 0.6004, 0, 0.5], ["Ni", "1b", 0, 0, 0.5], ["Sb", "2c", "1/3", "2/3", 0]], "relaxed_in": "r²SCAN", "starting_structure": "a calculated one from the Open Quantum Materials Database"}, "ground_state": {"method": "r²SCAN", "program": "dft", "energy_above_hull_meV_per_atom": 35, "magnetic_order": "antiferromagnetic"}, "notes_on_the_results": {"notes": ["At Sb the calculation gives a contact hyperfine field of zero.", "By Löwdin's projections, Sb's valence shell holds 1.50 s and 3.81 p electrons, of which the p orbital along the axis of Vzz holds 1.22 electrons, and the two across it 1.30 each on average. These counts move charge from anions to cations, so they compare only between sites with like neighbours, and to about 0.03 electron. In our tests an imbalance of under 0.2 electron followed the gradient poorly. In a few test crystals an s electron was worth about −19 mm/s of shift, and a p electron +1.", "The remaining notes are on the crystal's structure and ground state.", "Only some starts reach its moments, and DFT often gives such a metal moments that the real one lacks, so this one's may not be real.", "In its magnetic order, a distortion strains the crystal by up to 0.4% and shifts atoms by up to 0.01 Å, which is averaged out in the structure that is given."]}, "run_times": {"this_property": ["r²SCAN single point with electric field gradients, 2 runs (18 atoms, spin-polarised): 3.8 min (245 k-points) and 7.7 min (600 k-points) on 16 vCPUs (Intel Xeon).", "r²SCAN single point (18 atoms, 512 k-points, spin-polarised): 2.8 min on 16 vCPUs (AMD EPYC).", "Together these used 3.8 vCPU-hours."]}}